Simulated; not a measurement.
{"formula": "SrRh6Sn6", "space_group": "Immm", "property": "Mössbauer parameters", "of": {"nucleus": "119Sn"}, "method": {"name": "r²SCAN", "program": "dft", "known_error": "In our tests its isomer shifts missed 27 measured ones by 0.12 mm/s on average, and its splittings were typically a quarter off, and too large for tin(II)."}, "notes": ["The parameters are for atoms at rest. Velocities are for the γ ray of 23.87 keV. The splitting has the sign of eQVzz, for the excited level's tabulated quadrupole moment Q of −132 mb (Stone, IAEA, INDC(NDS)-0833, 2021). A site's number counts its element's sites in the structure's order.", "The isomer shift is against CaSnO₃ or SnO₂, from the density at the nucleus by a straight line that is fitted to the measured shifts of 27 sites. How well it ranks similar crystals hasn't been tested.", "Spin–orbit coupling is left out, which can move the gradients at and beside Sn. In our tests it moved some heavy elements' by next to nothing, and Bi's in Bi₂Se₃ by over half."], "structure": {"cell": {"a": 5.671, "b": 8.726, "c": 9.806}, "sites": [["Sr", "2a", 0, 0, 0], ["Rh", "4h", 0, 0.2482, 0.5], ["Rh", "8k", 0.25, 0.25, 0.25], ["Sn", "4g", 0, 0.3398, 0], ["Sn", "4i", 0, 0, 0.3366], ["Sn", "4j", 0.5, 0, 0.1705]], "relaxed_in": "r²SCAN", "starting_structure": "a calculated one from the Alexandria database"}, "values": {"sites": {"Sn1": {"isomer_shift_mm_per_s": 1.88, "quadrupole_splitting_mm_per_s": 1.24, "Vzz_1e21_V_per_m2": -14.9, "asymmetry": 0.01, "Vzz_axis": "along b (along its bonds to Sn and Sr)"}, "Sn2": {"isomer_shift_mm_per_s": 1.73, "quadrupole_splitting_mm_per_s": 1.89, "Vzz_1e21_V_per_m2": -22.0, "asymmetry": 0.48, "Vzz_axis": "along b"}, "Sn3": {"isomer_shift_mm_per_s": 1.72, "quadrupole_splitting_mm_per_s": 1.73, "Vzz_1e21_V_per_m2": -19.8, "asymmetry": 0.57, "Vzz_axis": "along b"}}, "mean_isomer_shift_mm_per_s": 1.77}, "ground_state": {"method": "r²SCAN", "program": "dft", "energy_above_hull_meV_per_atom": 38, "magnetic_order": "none"}, "notes_on_the_results": {"notes": ["By Löwdin's projections, Sn1's valence shell holds 1.38 s and 2.65 p electrons, of which the p orbital along the axis of Vzz holds 0.95 electrons, and the two across it 0.85 each on average; Sn2's valence shell holds 1.35 s and 2.56 p electrons, of which the p orbital along the axis of Vzz holds 1.00 electrons, and the two across it 0.78 each on average; Sn3's valence shell holds 1.32 s and 2.62 p electrons, of which the p orbital along the axis of Vzz holds 1.00 electrons, and the two across it 0.81 each on average. These counts move charge from anions to cations, so they compare only between sites with like neighbours, and to about 0.03 electron. In our tests such counts followed large changes of a gradient, but not always those of about 10%. In a few test crystals an s electron was worth about +3.6 mm/s of shift, and a p electron −0.4."]}, "run_times": {"this_property": ["r²SCAN single point with electric field gradients, 2 runs (13 atoms): 18 s (360 k-points) and 32 s (768 k-points) on 16 vCPUs (Intel Xeon).", "r²SCAN single point (13 atoms, 360 k-points): 11 s on 16 vCPUs (AMD EPYC).", "Together these used 16 vCPU-minutes."]}}